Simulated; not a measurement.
{"formula": "FePt12Al3", "space_group": "P4/mmm", "property": "electric field gradients and quadrupole couplings", "method": {"name": "r²SCAN", "program": "dft", "known_error": "These runs use the DFT code's usual PAW data, as the ground state did."}, "notes": ["The gradients are for atoms at rest. Vzz is the tensor's principal value of largest size. A coupling is the size of eQVzz/h, for the isotope's tabulated quadrupole moment Q (Stone, IAEA, INDC(NDS)-0833, 2021). A site's number counts its element's sites in the structure's order.", "Spin–orbit coupling is left out, which can move the gradients at and beside Pt. In our tests it moved some heavy elements' by next to nothing, and Bi's in Bi₂Se₃ by over half.", "The gradients are those of the magnetic state, whose order, uneven filling of the orbitals or slight distortion can give a site a gradient or an asymmetry that the structure's symmetry forbids. Where it makes a site's atoms differ, the largest is given. An NQR line leaves out the hyperfine field of that order, which would split it.", "The remaining notes are on the crystal's structure and ground state.", "r²SCAN puts the magnetic metals Cr, Fe and Co too low in energy beside many of their compounds, so one that has been made can seem unstable, most of all where that element is among its competing phases.", "r²SCAN can give a metal moments that are too large, or that the real one lacks, and can choose the wrong order."], "caution": "Some of these results are doubtful; see the notes after them.", "values": {"sites": {"Fe": {"Vzz_1e21_V_per_m2": -0.76, "asymmetry": 0.26}, "Pt1": {"Vzz_1e21_V_per_m2": -7.28, "asymmetry": 0.18, "Vzz_axis": "along c"}, "Pt2": {"Vzz_1e21_V_per_m2": -10.9, "asymmetry": 0.01, "Vzz_axis": "along c"}, "Pt3": {"Vzz_1e21_V_per_m2": -10.4, "asymmetry": 0.01, "Vzz_axis": "along c"}, "Pt4": {"Vzz_1e21_V_per_m2": -7.69, "asymmetry": 0.13, "Vzz_axis": "at right angles to c"}, "Pt5": {"Vzz_1e21_V_per_m2": -12.1, "asymmetry": 0.08, "Vzz_axis": "at right angles to c"}, "Al1": {"Vzz_1e21_V_per_m2": 0.03}, "Al2": {"Vzz_1e21_V_per_m2": -0.04}}}, "structure": {"cell": {"a": 3.888, "c": 15.554}, "sites": [["Fe", "1a", 0, 0, 0], ["Pt", "1c", 0.5, 0.5, 0], ["Pt", "1d", 0.5, 0.5, 0.5], ["Pt", "2h", 0.5, 0.5, 0.25], ["Pt", "4i", 0, 0.5, 0.1249], ["Pt", "4i", 0, 0.5, 0.3749], ["Al", "1b", 0, 0, 0.5], ["Al", "2g", 0, 0, 0.2506]], "relaxed_in": "r²SCAN", "starting_structure": "a calculated one from the Alexandria database"}, "ground_state": {"method": "r²SCAN", "program": "dft", "energy_above_hull_meV_per_atom": 12, "magnetic_order": "antiferromagnetic"}, "notes_on_the_results": {"notes": ["At Pt1, a coarser mesh of k-points changes the gradient by 6%.", "By Löwdin's projections in the DFT code, Pt2's d orbitals hold 8.95 electrons, and dxy + dx²−y² − (dxz + dyz)/2 − dz² is +0.06, with z along the axis of Vzz; Pt3's d orbitals hold 8.96 electrons, and dxy + dx²−y² − (dxz + dyz)/2 − dz² is +0.06, with z along the axis of Vzz; Pt5's d orbitals hold 8.96 electrons, and dxy + dx²−y² − (dxz + dyz)/2 − dz² is +0.06, with z along the axis of Vzz. These counts move charge from anions to cations, so they compare only between sites with like neighbours, and to about 0.03 electron. A positive imbalance makes Vzz more positive, but uneven p orbitals, which aren't counted, often outweigh it.", "The gradient at Pt1, Pt2, Pt3, Pt4 and Pt5 is what is left of large parts that cancel.", "At Fe, Al1 and Al2, a coarser mesh of k-points may change the gradient by up to a quarter, or by 0.04 × 10²¹ V/m² where it is small.", "We haven't compared a gradient at Pt1, Pt2, Pt3, Pt4 and Pt5 with measurement, so the known error doesn't cover it.", "At Al1 the asymmetry comes out as 0.66, and 27Al's coupling and highest NQR line as 0.119 and 0.033 MHz. Only Vzz is given as a value, and it shows only that the gradient is near zero, since in a metal so small a one may be mostly the k-mesh's noise.", "At Al2 the asymmetry comes out as 0.29, and 27Al's coupling and highest NQR line as 0.138 and 0.041 MHz. Only Vzz is given as a value, and it shows only that the gradient is near zero, since in a metal so small a one may be mostly the k-mesh's noise."]}, "run_times": {"this_property": ["r²SCAN single point with electric field gradients (32 atoms, 252 k-points, spin-polarised): 5.6 min on 16 vCPUs (Intel Xeon).", "r²SCAN single point with electric field gradients on a coarser k-mesh as a check (32 atoms, 112 k-points, spin-polarised): 1.8 min on 16 vCPUs (Intel Xeon).", "r²SCAN single point (32 atoms, 396 k-points, spin-polarised): 2.4 min on 16 vCPUs (AMD EPYC).", "Together these used 2.6 vCPU-hours."]}}